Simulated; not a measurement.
{"formula": "Ba3Ga2N4", "space_group": "C2/c", "property": "Bader charges", "method": {"name": "r²SCAN, with Bader's analysis of the density", "program": "our DFT code", "known_error": "In our tests on over 100 crystals, our DFT code's and VASP's mean charges of an element differed by 0.01 e in the median, and by about 0.3 e at most, in perchlorates, where our DFT code's match a calculation with all the electrons."}, "notes": ["A Bader charge is not an oxidation state: in a salt it's usually smaller, and in an alloy it also counts how the atoms share the space.", "Our own script averages the atoms' charges, and gives any maximum of the density on a bond between two like atoms of a non-metal or metalloid to those atoms.", "The remaining notes are on the crystal's structure and ground state.", "The gap in r²SCAN is typically 20 to 30% too narrow, by our tests."], "caution": "The crystal's structure or ground state is in some doubt; see the notes after the results.", "structure": {"cell": {"a": 12.019, "b": 9.069, "c": 5.94, "beta": 92.98}, "sites": [["Ba", "4e", 0, 0.1056, 0.25], ["Ba", "8f", 0.1267, 0.3654, 0.5727], ["Ga", "8f", 0.2081, 0.1181, 0.9289], ["N", "8f", 0.134, 0.3064, 0.0257], ["N", "8f", 0.1751, 0.0653, 0.6054]], "relaxed_in": "r²SCAN", "starting_structure": "a calculated one from the Alexandria database"}, "values": {"mean_charges_e": {"Ba": 1.37, "Ga": 1.42, "N": -1.73}, "mean_basin_volumes_Å3": {"Ba": 24.3, "Ga": 10.2, "N": 17.1}}, "ground_state": {"method": "r²SCAN", "program": "our DFT code", "energy_above_hull_meV_per_atom": 65, "magnetic_order": "none"}, "notes_on_the_results": {"notes": ["The remaining notes are on the crystal's structure and ground state.", "The crystal lies 65 meV per atom above another structure of this formula, a measured one (COD 1005032) in space group Pnna."]}, "run_times": {"this_property": ["Our DFT code, r²SCAN single point with Bader charges (18 atoms, 120 k-points): 7 s on 16 vCPUs (AMD EPYC)."]}}